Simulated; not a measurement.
{"title": "Later ligand exchange, on amorphous SiO₂ with 4.1 OH per nm²: first Nb(NtBu)(NEt₂)₃ binds at O–H and loses NEt₂ as HNEt₂; and in this step the grafted group loses NEt₂ as HNEt₂ to another O–H", "sort": "later ligand exchange", "process": "Steps of this sort occur in a precursor's half-cycle of atomic layer deposition. These molecules and this surface are one of many combinations that were calculated for comparison, and need not be a working process.", "equation": "O–H* + O–Nb(NtBu)(NEt₂)₂* → (O)₂Nb(NtBu)(NEt₂)* + HNEt₂", "notation": "A star marks what is bound to the surface. The atoms before a grafted atom count the surface's hydrogens that its ligands have taken, and it may be bonded to more. NtBu is tert-butylimido and NEt₂ is diethylamido.", "surface": "amorphous SiO₂ with 4.1 OH per nm², carrying the product of O–H* + Nb(NtBu)(NEt₂)₃ → O–Nb(NtBu)(NEt₂)₂* + HNEt₂. As first prepared, its Nb atom was bonded to one O of the face's own", "molecules": ["Nb(NtBu)(NEt₂)₃, (tert-butylimido)tris(diethylamido)niobium (TBTDEN)", "HNEt₂, diethylamine"], "series": [{"series": "on amorphous SiO₂ with 4.1 OH per nm²: first M(NtBu)(NEt₂)₃ binds at O–H and loses NEt₂ as HNEt₂; and in this step the grafted group loses NEt₂ as HNEt₂ to another O–H", "what_changes": "the central atom M", "here": "Nb"}], "method": {"slab": "The slab was cut from a glass that the learned potential PET-MAD-S 1.6 quenched from the melt, and that r²SCAN+rVV10 relaxed to zero stress. Its lower part is held, and the cut bonds there are capped with H or OH. That potential chose which silanols to condense, and annealed the top, and r²SCAN+rVV10 then chose among several forms. This is one patch of 1.5 nm² of one glass, whose sites differ from each other and from other patches'. It has strained small rings, and hollows about 5 Å deep. The first exchange was kept to silanols with another Si's within 3.2 Å, so that a second is in reach. For this record DFT relaxed all but the 34 held atoms of the slab's 145 (NbSi₂₉C₁₂H₄₀N₃O₆₀), in a periodic cell of 12.05 by 12.04 Å at 91° (1.45 nm²) that is 27.5 Å high. Any DFT that went into making the slab beforehand, as for its lattice constants, was done in our DFT code, another plane-wave PAW code.", "dft": "Plane-wave PAW DFT in VASP 6.6.1, with a cutoff of 500 eV, the Γ point alone, Gaussian smearing of 0.01 eV and a dipole correction. Each gas is one molecule in a box, at the same cutoff. The PAW datasets are VASP's C_GW_new, H_GW, N_GW_new, Nb_sv_GW, O_GW_new and Si, whose projectors are applied in real space on slabs. Structures were converged on r²SCAN+rVV10's own forces, to 0.03 eV/Å unless a doubt says otherwise, by our optimiser, in which a learned potential only chooses the next point. Each energy is then a single point from a fresh start, with its total moment held at a whole number. Where a closed shell on a slab had orbitals that polarise easily, or a narrow gap, a start with opposed moments was tried too, and a triplet if that won, if the gap was narrow or, in r²SCAN+rVV10, if one atom had filled and empty levels close together. A molecule with a small gap was tried at other total moments. Other methods began from r²SCAN+rVV10's moments, and on a slab kept an open shell's total. The lowest state is given, and that search can miss a lower one. The values in HSE06-D3(BJ), rev-vdW-DF2 and RPBE are such single points on r²SCAN+rVV10's structures, and not those methods' own minima or saddles. RPBE has no dispersion term, so can put a state that dispersion binds, as it does a large adsorbed molecule, far too high. Short launches in RPBE start each run, seed its spins, and print the charges of r²SCAN+rVV10's orbitals, which they then hold still. Their energies and forces, of which VASP can warn, aren't used.", "search": "Paths were searched with the potential PET-MAD (PET-MAD-S 1.6, learned from r²SCAN without spin), with D3(BJ) added. From 4 choices of reacting atoms it relaxed 224 poses with the bonds half made, tried to climb from 32 of them to saddles, and drove the bonds from 20 other starts, and found 47 paths, repeats included. A second learned potential made 192 further searches for saddles. The path that is given began as the second potential's proposal. 10 of the lowest paths were then tried in DFT. The record gives one that runs downhill from the gas if there is one, and otherwise the lowest, preferring those without side reactions. Each saddle has a negative curvature in DFT, and was followed down on both sides. A lower path, or another reaction altogether, may exist.", "zero_point_terms": "They are harmonic, from the vibrations of 14 atoms at and around the reacting bonds, with all the others held. Each is for r²SCAN+rVV10's own states, and needn't suit a method whose value is between others. None is given for a value whose free molecule isn't wholly among those atoms. DFT's are from central differences of 0.03 Å, which soften the turning of an X–H, so that a free H₂'s or HF's reads up to about 200i cm⁻¹. "}, "known_errors": ["This sort of step missed our check against measurements. Against 4 measured apparent activation energies, of silanes with silica's OH and of water with Al–CH₃, with zero-point terms added, r²SCAN+rVV10 was off by 0.27 eV on average (31% of their mean size), and too low in 2. On the same structures the error was 0.26 eV (30%) in HSE06-D3(BJ), 0.28 eV (33%) in rev-vdW-DF2, 0.48 eV (56%) in RPBE. Of 5 differences over 0.3 eV between those cases, r²SCAN+rVV10 had the right sign in 3, and was off by 0.45 eV (55%) on average. One reference was measured in supercritical CO₂, and one is our slope through two measured rates. No barrier of a metal precursor, or on a nitride, was checked. As a rough test of energies, one molecule's ligand exchanges in r²SCAN+rVV10 released this share of a whole cycle's measured heat, which includes the film's condensation: 72% for Al₂O₃. These checks, and any counts of repeated searches, are from calculations in our DFT code, another code. On our DFT code's structures for 81 cases, VASP's barriers and energies differed from that code's by a mean 0.016 eV in r²SCAN+rVV10 (1.4% of their mean size), by 0.009 eV or less in HSE06-D3(BJ) and RPBE (under 1%), and by 0.031 eV in rev-vdW-DF2 (3%). In the 38 quickest of 64 cases that were repeated whole, r²SCAN+rVV10's values differed by a median 0.013 eV (1%). But three of those searches ended with another path or site, and had values up to fourfold, or 1.5 eV, apart.", "In 97 random steps of this kind, searched with one potential, a second search with twice the tries found a path more than 0.1 eV lower, or one with no barrier, in 16, where barriers averaged 0.9 eV. Three slower ones hadn't ended, and neither search can find a mechanism that wasn't among its routes.", "In our DFT code, a finer k-mesh moved barriers and reaction energies by under 0.01 eV on average (under 1%), and by 0.17 eV at most.", "Energies are electronic ones, extrapolated to no smearing, with no zero-point, thermal or entropy terms and no spin–orbit coupling. They hold for this slab and coverage, and the slab's size wasn't varied for this case."], "doubts": ["Some of these results are doubtful; see the notes after them."], "reacting_bonds": {"site_and_mechanism": "at an OH bonded to one Si, with that group's own hydrogen", "bonds_to_form": ["H93–N118", "Nb101–O92"], "bonds_to_break": ["O92–H93"], "bonds_free_to_break_or_stay": ["Nb101–N118"]}, "outcome": "One saddle was found on the path. The path's largest rise is from the path's end to the products apart.", "values": [{"quantity": "barrier", "definition": "The energy of the saddle less that of the surface before the step.", "eV": {"r²SCAN+rVV10": 0.33, "HSE06-D3(BJ)": 0.37, "rev-vdW-DF2": 0.29, "RPBE": 0.36}, "agreement": "The slab's 3 methods with dispersion span 0.08 eV, or 24% of r²SCAN+rVV10's value.", "zero_point_term_to_add_eV": {"r²SCAN+rVV10": -0.04}}, {"quantity": "reverse barrier", "definition": "The energy of the saddle less that of the path's end.", "eV": {"r²SCAN+rVV10": 0.64, "HSE06-D3(BJ)": 0.58, "rev-vdW-DF2": 0.58, "RPBE": 0.59}, "agreement": "The slab's 3 methods with dispersion span 0.06 eV, or 9% of r²SCAN+rVV10's value.", "zero_point_term_to_add_eV": {"r²SCAN+rVV10": -0.11}}, {"quantity": "largest rise", "definition": "Each method's own largest rise from one state to a later one, between the reactants and the products, among the states that it calculated. In r²SCAN+rVV10 it's from the path's end to the products apart.", "eV": {"r²SCAN+rVV10": 0.59, "HSE06-D3(BJ)": 0.51, "rev-vdW-DF2": 0.56, "RPBE": 0.36}, "agreement": "The slab's 3 methods with dispersion span 0.08 eV, or 14% of r²SCAN+rVV10's value."}, {"quantity": "reaction energy", "definition": "The energy of the products apart less that of the surface before the step. It's negative where the step releases energy. The surface after was relaxed from this path's end, and may not be in its lowest form.", "eV": {"r²SCAN+rVV10": 0.28, "HSE06-D3(BJ)": 0.3, "rev-vdW-DF2": 0.26, "RPBE": -0.58}, "agreement": "The slab's 3 methods with dispersion agree on the sign, and span 0.04 eV, or 14% of r²SCAN+rVV10's value. RPBE, without dispersion, has the opposite sign to r²SCAN+rVV10."}, {"quantity": "reaction energy before anything leaves", "definition": "The energy of the path's end less that of the surface before the step.", "eV": {"r²SCAN+rVV10": -0.31, "HSE06-D3(BJ)": -0.21, "rev-vdW-DF2": -0.29, "RPBE": -0.24}, "agreement": "The slab's 3 methods with dispersion agree on the sign, and span 0.10 eV, or 32% of r²SCAN+rVV10's value. RPBE, without dispersion, has the same sign as r²SCAN+rVV10.", "zero_point_term_to_add_eV": {"r²SCAN+rVV10": 0.08}}, {"quantity": "desorption energy of what leaves", "definition": "The energy of the products apart less that of the path's end. It includes the surface's relaxation afterwards, and no barrier to it was searched for.", "eV": {"r²SCAN+rVV10": 0.59, "HSE06-D3(BJ)": 0.51, "rev-vdW-DF2": 0.56, "RPBE": -0.34}, "agreement": "The slab's 3 methods with dispersion agree on the sign, and span 0.08 eV, or 14% of r²SCAN+rVV10's value. RPBE, without dispersion, has the opposite sign to r²SCAN+rVV10."}], "notes": ["This or another case's search met a form of the surface 0.06 eV below the one that it began from, and energies count from the lower. A state that doesn't share that form may be too high by about as much.", "A separate search over sites and conformers found no product of this equation alone that lies more than 0.05 eV below this path's.", "No rate is given, since the barrier or the vibrations that were calculated don't support one.", "HSE06-D3(BJ)'s exact exchange is on VASP's coarser grid (PRECFOCK = Fast). "], "states": {"about": "All of these are r²SCAN+rVV10's, unless a key names another method. An atom's number is its place in the cell, and a bonded neighbour is any atom within about 1.3 times the sum of the covalent radii, which at a saddle can be a mere contact. Energies count from the surface before the step, with any arriving gas far away. An imaginary wavenumber is from DFT's curvature along a direction that the optimiser's model gave, so its size is roughly a lower limit. A slab's gap and edges are those of the whole thin slab at its k-points, surface states and underside included, so they aren't the material's own. Where a molecule has no bound empty level, its LUMO is a state of its box. The dipole is the whole cell's, and is positive where its positive end is on top. Bader's charges are from VASP's smooth valence density, in basins that critic2 found, and in tests lay up to 0.23 e from those of our DFT code (about 6% of Si's, and 10% of H's). ", "in_order": [{"state": "the surface before the step", "is": "a minimum", "energy_eV": 0.0, "lengths_Å": {"H93–N118": 1.87, "Nb101–O92": 3.99, "O92–H93": 0.99, "Nb101–N118": 2.03}, "bonded_neighbours_Å": {"O92": "H93 0.99, Si71 1.60", "H93": "O92 0.99", "Nb101": "N106 1.75, N133 1.96, N118 2.03, O100 2.01", "N118": "C117 1.47, C119 1.48, Nb101 2.03"}, "bader_charges_e": {"O92": -1.49, "H93": 0.65, "Nb101": 2.35, "N118": -1.25}, "gap_eV": {"r²SCAN+rVV10": 4.09, "HSE06-D3(BJ)": 5.02}, "band_edges_from_the_vacuum_eV": {"r²SCAN+rVV10": {"highest_filled": -5.46, "lowest_empty": -1.37}, "HSE06-D3(BJ)": {"highest_filled": -6.08, "lowest_empty": -1.06}}, "dipole_e_Å": 0.11}, {"state": "the path's start", "is": "a minimum", "energy_eV": 0.0, "lengths_Å": {"H93–N118": 1.87, "Nb101–O92": 4.0, "O92–H93": 0.99, "Nb101–N118": 2.03}}, {"state": "the saddle", "is": "a saddle", "energy_eV": 0.33, "lengths_Å": {"H93–N118": 1.14, "Nb101–O92": 3.18, "O92–H93": 1.36, "Nb101–N118": 2.17}, "angles_deg": {"O92–H93–N118": 167, "Nb101–N118–H93": 93, "H93–O92–Nb101": 49, "N118–Nb101–O92": 51}, "bonded_neighbours_Å": {"O92": "Si71 1.57", "H93": "N118 1.14", "Nb101": "N106 1.74, N133 1.94, N118 2.17, O100 2.00", "N118": "H93 1.14, C117 1.48, C119 1.48, Nb101 2.17"}, "bader_charges_e": {"O92": -1.53, "H93": 0.58, "Nb101": 2.35, "N118": -1.27}, "gap_eV": {"r²SCAN+rVV10": 4.03, "HSE06-D3(BJ)": 5.04}, "dipole_e_Å": 0.59}, {"state": "the path's end", "is": "a minimum", "energy_eV": -0.31, "lengths_Å": {"H93–N118": 1.02, "Nb101–O92": 2.06, "O92–H93": 2.28, "Nb101–N118": 2.39}, "bonded_neighbours_Å": {"O92": "Si71 1.60, Nb101 2.06", "H93": "N118 1.02", "Nb101": "N106 1.75, N133 1.97, N118 2.39, O92 2.06, O100 2.09", "N118": "H93 1.02, C119 1.48, C117 1.49, Nb101 2.39"}, "bader_charges_e": {"O92": -1.5, "H93": 0.44, "Nb101": 2.46, "N118": -1.16}, "gap_eV": {"r²SCAN+rVV10": 3.76, "HSE06-D3(BJ)": 4.71}, "dipole_e_Å": 0.44}, {"state": "the surface after the step", "is": "a minimum", "lengths_Å": {"Nb101–O92": 2.0}, "bonded_neighbours_Å": {"O92": "Si71 1.60, Nb101 2.00", "Nb101": "N106 1.75, N133 1.93, O92 2.00, O100 2.02, C132 2.78"}, "bader_charges_e": {"O92": -1.47, "Nb101": 2.43}, "gap_eV": {"r²SCAN+rVV10": 4.17, "HSE06-D3(BJ)": 5.14}, "band_edges_from_the_vacuum_eV": {"r²SCAN+rVV10": {"highest_filled": -5.95, "lowest_empty": -1.78}, "HSE06-D3(BJ)": {"highest_filled": -6.58, "lowest_empty": -1.44}}, "dipole_e_Å": -0.06}, {"state": "the leaving gas", "is": "a molecule of C₄H₁₁N", "lengths_Å": {"H93–N118": 1.02}, "bonded_neighbours_Å": {"H93": "N118 1.02", "N118": "H93 1.02, C117 1.46, C119 1.46"}, "bader_charges_e": {"H93": 0.38, "N118": -1.14}, "homo_lumo_gap_eV": {"r²SCAN+rVV10": 5.13, "HSE06-D3(BJ)": 5.58}}]}, "structures": {"about": "Positions in Å of the reacting groups and the atoms that hold them, with the vacuum along +z. The slab is periodic in its plane, so two bonded atoms may be printed a cell apart. The minima and saddles are r²SCAN+rVV10's.", "the path's start": "Si71 10.34 0.71 14.50; O92 11.30 0.78 15.77; H93 11.31 1.56 16.38; O100 11.16 5.26 15.73; Nb101 12.28 4.41 17.16; N106 13.93 3.98 16.74; C116 12.71 1.96 19.96; C117 12.32 1.63 18.53; N118 11.51 2.67 17.88; C119 10.17 2.86 18.47; C120 9.32 1.60 18.53; H121 11.84 2.06 20.61; H122 13.27 2.91 20.00; H123 13.35 1.18 20.37; H124 11.78 0.67 18.50; H125 13.22 1.50 17.92; H126 9.64 3.60 17.86; H127 10.25 3.29 19.48; H128 9.71 0.88 19.26; H129 9.27 1.11 17.55; H130 8.30 1.86 18.82; N133 12.50 5.72 18.61", "the saddle": "Si71 10.38 0.83 14.58; O92 11.30 1.16 15.80; H93 11.24 1.61 17.08; O100 11.16 5.11 15.66; Nb101 12.04 3.98 17.05; N106 13.72 3.57 16.78; C116 12.09 2.20 20.41; C117 12.01 1.49 19.06; N118 11.23 2.23 18.04; C119 9.81 2.45 18.37; C120 9.02 1.16 18.56; H121 11.10 2.28 20.88; H122 12.50 3.20 20.30; H123 12.73 1.63 21.08; H124 11.58 0.49 19.18; H125 13.01 1.36 18.64; H126 9.36 2.99 17.52; H127 9.72 3.09 19.25; H128 9.32 0.63 19.46; H129 9.15 0.51 17.69; H130 7.95 1.40 18.63; N133 12.20 5.24 18.52", "the path's end": "Si71 10.34 1.01 14.56; O92 11.17 1.64 15.77; H93 12.38 0.79 17.50; O100 11.21 4.85 15.60; Nb101 11.85 3.28 16.82; N106 13.59 3.38 16.81; C116 12.21 1.82 20.68; C117 12.85 1.35 19.40; N118 11.94 1.35 18.22; C119 10.63 0.70 18.50; C120 10.73 -0.79 18.78; H121 11.51 1.09 21.09; H122 11.67 2.76 20.54; H123 12.98 1.99 21.43; H124 13.27 0.35 19.54; H125 13.68 2.01 19.13; H126 10.00 0.87 17.62; H127 10.16 1.23 19.33; H128 11.29 -1.01 19.69; H129 11.22 -1.31 17.94; H130 9.73 -1.22 18.88; N133 11.34 4.27 18.45"}, "notes_on_the_results": {"doubts": ["The step draws O100 and O92, which are to hold Nb101, from 4.5 to 3.6 Å apart. Its energies include any strain of that, and may be far lower at a closer pair."]}, "run_times": ["search for the lowest product with the learned potential PET-MAD and D3(BJ), 2 runs (145 to 161 atoms): 879 to 1,210 s each on 16 vCPUs (AMD EPYC).", "first guesses at the step's saddles with the learned potential PET-MAD and D3(BJ), 2 runs (145 to 161 atoms): 1,123 to 1,304 s each on 16 vCPUs (AMD EPYC).", "relaxations with a learned potential, and not DFT, 2 runs (129 to 145 atoms): 13 to 96 s each on one shared H100.", "checks of the proposed structures with the learned potential PET-MAD and D3(BJ), 3 runs (145 to 161 atoms): 188 to 276 s each on 8 vCPUs (AMD EPYC, Intel Xeon).", "r²SCAN+rVV10 relaxation in VASP, with the learned potential PET-MAD choosing the steps, 13 runs (101 to 145 atoms): 364 to 5,205 s each on 32 vCPUs (AMD EPYC, Intel Xeon).", "r²SCAN+rVV10 single point in VASP, after a rough start in RPBE, 16 runs (101 to 145 atoms): 233 to 2,210 s each on 32 vCPUs (AMD EPYC, Intel Xeon).", "r²SCAN+rVV10 relaxation of a molecule in VASP, with the learned potential PET-MAD choosing the steps, 4 runs (16 to 60 atoms): 243 to 8,663 s each on 8 vCPUs (AMD EPYC).", "r²SCAN+rVV10 single point of a molecule in VASP, after a rough start in RPBE, 3 runs (16 to 60 atoms): 155 to 3,980 s each on 8 vCPUs (AMD EPYC).", "search for the step's paths with the learned potential PET-MAD and D3(BJ) (145 atoms): 7,030 s on 16 vCPUs (AMD EPYC).", "searches for saddles and their ends with a learned potential, and not DFT, 3 runs (145 atoms): 22 to 142 s each on one shared H100.", "turning groups about their bonds, with no energies: 4 s on 4 vCPUs (AMD EPYC).", "r²SCAN+rVV10 search for saddles and their ends in VASP, with the learned potential PET-MAD choosing the steps (145 atoms): 14,813 s on 32 vCPUs (AMD EPYC).", "rev-vdW-DF2 single point of a molecule in VASP, after a rough start in RPBE (16 atoms): 112 s on 8 vCPUs (AMD EPYC).", "RPBE single point of a molecule in VASP, after a rough start in RPBE (16 atoms): 63 s on 8 vCPUs (AMD EPYC).", "HSE06-D3(BJ) single point of a molecule in VASP, after a rough start in RPBE (16 atoms): 99 s on 8 vCPUs (AMD EPYC).", "rev-vdW-DF2 single point in VASP, after a rough start in RPBE, 4 runs (129 to 145 atoms): 470 to 797 s each on 16 vCPUs (AMD EPYC, Intel Xeon).", "RPBE single point in VASP, after a rough start in RPBE, 4 runs (129 to 145 atoms): 381 to 790 s each on 16 vCPUs (AMD EPYC, Intel Xeon).", "HSE06-D3(BJ) single point in VASP, after a rough start in RPBE, 4 runs (129 to 145 atoms): 1,577 to 2,598 s each on 32 vCPUs (AMD EPYC, Intel Xeon).", "r²SCAN+rVV10 force constants by finite differences in VASP, 4 runs (129 to 145 atoms): 4,037 to 7,716 s each on 32 vCPUs (AMD EPYC, Intel Xeon).", "r²SCAN+rVV10 force constants by finite differences in VASP (16 atoms): 2,605 s on 8 vCPUs (AMD EPYC)."]}